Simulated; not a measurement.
{"formula": "SrMg11Au", "space_group": "C2/m", "property": "orbital make-up of the electronic states", "method": {"name": "r²SCAN, with Löwdin's projections of the states", "program": "our DFT code", "known_error": "In our tests on 61 crystals, our DFT code and VASP agreed within 0.05 eV on a centre and 1 point on a share nine times in ten, but another choice of orbitals often changes a share by 10 to 60% of itself, and typically moves a centre by 0.1 eV, or by 0.3 for an early metal's d and 0.7 for a metal's p."}, "notes": ["Our DFT code projects the states on free atoms' orbitals, made orthogonal by Löwdin's method, and our own script averages over energy, so counts and shares are approximate.", "A shell's centre is the mean energy of the middle 80% of its filled states, over all its element's atoms, and its marks are the means around their 10% and 90% points. Its count includes its share of the bonds, so a formally empty shell has one too.", "Energies are from the Fermi level, and states are counted down to −12 eV. A shell may have gaps between its marks, so its centre is a mean and needn't be a level. Weight in a distant band can pull a mark far out, and the centre too.", "Densities of states are of both spins, and are converged to about 5%, except beside narrow peaks and in dips. Those at the Fermi level are averaged over about 0.1 eV, so beside a steep edge they take in its tail.", "The empty d shell of Sr is projected on for the shares, and not for the counts.", "The d shell of Sr is wide enough to take in part of the neighbours' states, so its weight at the Fermi level can be too high.", "These states are calculated without spin–orbit coupling, which would split Au 5d."], "caution": "Some of these results are doubtful; see the notes after them.", "structure": {"cell": {"a": 5.771, "b": 14.554, "c": 7.779, "beta": 110.43}, "sites": [["Sr", "2a", 0, 0, 0], ["Mg", "2c", 0, 0, 0.5], ["Mg", "4e", 0.25, 0.25, 0], ["Mg", "8j", 0.1004, 0.3937, 0.2261], ["Mg", "8j", 0.1827, 0.1728, 0.3602], ["Au", "2d", 0, 0.5, 0.5]], "relaxed_in": "r²SCAN", "starting_structure": "a calculated one from the Alexandria database"}, "values": {"filled_shells": {"Au 5d": {"electrons_per_atom": 9.8, "centre_eV": -4.96, "lower_mark_eV": -5.3, "upper_mark_eV": -4.3}}, "states_at_the_fermi_level_per_eV_per_atom": 0.48, "mean_states_per_eV_per_atom_in_ranges_from_the_fermi_level": {"−1.5 to 0 eV": 0.43, "−0.3 to 0 eV": 0.51, "0 to 0.3 eV": 0.37, "0 to 1.5 eV": 0.36}, "shares_at_the_fermi_level_percent": {"Sr 4d": 22, "Au 5d": 1, "the rest": 77}, "states_at_the_fermi_level_per_eV_per_atom_of_its_element": {"Sr 4d": 1.37, "Au 5d": 0.054}}, "ground_state": {"method": "r²SCAN", "program": "our DFT code", "energy_above_hull_meV_per_atom": 24, "magnetic_order": "none"}, "notes_on_the_results": {"notes": ["Within 1.5 eV of the Fermi level the density of states, per eV and atom and averaged over about 0.1 eV, is highest (0.52) at −0.20 eV. Within 1.5 eV of the Fermi level it is lowest (0.31) at +0.75 eV.", "The rest of the states lies in shells that aren't named, such as most elements' outer s, or in no orbital, as between the atoms. At the Fermi level it is so large that the named shells are a poor description. Most metals' empty p shells aren't projected on, so their neighbours' counts and shares take in part of that weight."]}, "run_times": {"this_property": ["Our DFT code, r²SCAN single point with density of states, 2 runs (13 atoms, 245 k-points, 1,521-point k-mesh for the density of states): 50 to 55 s each on 16 vCPUs (AMD EPYC).", "Of these, the runs added for the analysis of the shells (methods run: r²SCAN) used 15 vCPU-minutes.", "Of these, the runs added for the analysis of the Fermi level (methods run: r²SCAN) used 13 vCPU-minutes.", "A calculation may also rest on runs that weren't added for it."]}}